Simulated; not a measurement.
{"formula": "SrCa2FeH8", "space_group": "P-3m1", "property": "spin–orbit splittings at the band edges", "method": {"name": "r²SCAN with spin–orbit coupling", "program": "dft", "known_error": "In our tests on 11 semiconductors with no atom heavier than tellurium, r²SCAN's split-off energies were typically 5% under the measured ones (in Carrier and Wei, arXiv:cond-mat/0403409), while its gaps are usually too narrow, and its spin splittings have had only one test against measurement (Sakano et al., arXiv:1205.3005)."}, "notes": ["The bands, and so the gap, were made self-consistent with spin–orbit coupling, with no atom moved.", "The crystal has an inversion, which with time reversal keeps every level twofold, so no band's spins are split.", "The remaining notes are on the crystal's structure and ground state.", "The gap in r²SCAN is typically 20 to 30% too narrow, by our tests."], "structure": {"cell": {"a": 4.827, "c": 6.814}, "sites": [["Sr", "1a", 0, 0, 0], ["Ca", "2d", "1/3", "2/3", 0.3641], ["Fe", "1b", 0, 0, 0.5], ["H", "2d", "1/3", "2/3", 0.0413], ["H", "6i", 0.1536, 0.8464, 0.639]], "relaxed_in": "r²SCAN", "starting_structure": "a calculated one from the Alexandria database"}, "values": {"r²SCAN_gap_without_the_coupling_eV": 2.34, "r²SCAN_gap_with_the_coupling_eV": 2.32, "valence_top_at": "A", "conduction_bottom_at": "M", "valence_spin_splitting_meV": 0, "valence_spin_splitting_coefficient_α_eV_Å": 0, "conduction_spin_splitting_meV": 0, "conduction_spin_splitting_coefficient_α_eV_Å": 0}, "ground_state": {"method": "r²SCAN", "program": "dft", "energy_above_hull_meV_per_atom": 62, "magnetic_order": "none"}, "notes_on_the_results": {"notes": ["Without the coupling, neither edge is a threefold level that lies clear of the other bands, so no split-off energy is given."]}, "run_times": {"this_property": ["r²SCAN+SOC single point with band energies (12 atoms, 100 k-points, with a search for the band edges over many further k-points): 6 s on 16 vCPUs (Intel Xeon)."]}}